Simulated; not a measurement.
{"formula": "C11H14CuN4O7", "space_group": "P-1", "property": "electric field gradients and quadrupole couplings", "method": {"name": "r²SCAN+rVV10", "program": "dft", "known_error": "In our tests on 74 crystals, none a known magnet or with a U, 83 quadrupole couplings lay typically 10% from the measured ones, but small ones can be far off, and in four salts with nearly degenerate d orbitals Fe's Mössbauer splittings were mostly 1.6 to 3 times too large."}, "notes": ["The gradients are for atoms at rest. Vzz is the tensor's principal value of largest size. A coupling is the size of eQVzz/h, for the isotope's tabulated quadrupole moment Q (Stone, IAEA, INDC(NDS)-0833, 2021). A site's number counts its element's sites in the structure's order.", "The gradients are those of the magnetic state, whose order, uneven filling of the orbitals or slight distortion can give a site a gradient or an asymmetry that the structure's symmetry forbids. Where it makes a site's atoms differ, the largest is given. An NQR line leaves out the hyperfine field of that order, which would split it.", "Our tests had no ²H, and no ¹⁴N in a molecule. Where water or a CH₃, NH₃ or NH₄ group turns, a measured coupling is an average, and can be far smaller.", "The remaining notes are on the crystal's structure and ground state.", "r²SCAN binds monovalent Cu in oxides too weakly against divalent Cu and the metal, by about 0.1 eV for each Cu atom in our test against measurement. So it makes Cu₂O unstable against CuO and Cu, though the real one is stable.", "Without a U, the gap in r²SCAN+rVV10 of a compound with moments on an open d shell can be several times too narrow.", "r²SCAN+rVV10 can choose the wrong magnetic order, or give one to a crystal that really has none."], "caution": "Some of these results are doubtful; see the notes after them.", "values": {"sites": {"Cu": {"Vzz_1e21_V_per_m2": -7.85, "asymmetry": 0.62, "Vzz_axis": "at 89° to its shortest bond (to N)", "isotope": "63Cu", "quadrupole_coupling_size_MHz": 41.8, "highest_NQR_line_MHz": 22.2}, "C1": {"Vzz_1e21_V_per_m2": 3.5, "asymmetry": 0.42}, "C2": {"Vzz_1e21_V_per_m2": 2.31, "asymmetry": 0.96}, "C3": {"Vzz_1e21_V_per_m2": 4.32, "asymmetry": 0.84}, "C4": {"Vzz_1e21_V_per_m2": 3.5, "asymmetry": 0.18}, "C5": {"Vzz_1e21_V_per_m2": 3.47, "asymmetry": 0.33}, "C6": {"Vzz_1e21_V_per_m2": 2.45, "asymmetry": 0.94}, "C7": {"Vzz_1e21_V_per_m2": 2.21, "asymmetry": 0.05}, "C8": {"Vzz_1e21_V_per_m2": 2.31, "asymmetry": 0.4}, "C9": {"Vzz_1e21_V_per_m2": 4.09, "asymmetry": 0.11}, "C10": {"Vzz_1e21_V_per_m2": 3.61, "asymmetry": 0.25}, "C11": {"Vzz_1e21_V_per_m2": 4.29, "asymmetry": 0.56}, "O1": {"Vzz_1e21_V_per_m2": -12.6, "asymmetry": 0.4, "isotope": "17O", "quadrupole_coupling_size_MHz": 7.79, "highest_NQR_line_MHz": 2.27}, "O2": {"Vzz_1e21_V_per_m2": -13.3, "asymmetry": 0.8, "isotope": "17O", "quadrupole_coupling_size_MHz": 8.26, "highest_NQR_line_MHz": 2.26}, "O3": {"Vzz_1e21_V_per_m2": 10.2, "asymmetry": 0.86, "isotope": "17O", "quadrupole_coupling_size_MHz": 6.33, "highest_NQR_line_MHz": 1.71}, "O4": {"Vzz_1e21_V_per_m2": 10.8, "asymmetry": 0.65, "isotope": "17O", "quadrupole_coupling_size_MHz": 6.67, "highest_NQR_line_MHz": 1.87}, "O5": {"Vzz_1e21_V_per_m2": -13.4, "asymmetry": 0.35, "isotope": "17O", "quadrupole_coupling_size_MHz": 8.29, "highest_NQR_line_MHz": 2.43}, "O6": {"Vzz_1e21_V_per_m2": -12.2, "asymmetry": 0.96, "isotope": "17O", "quadrupole_coupling_size_MHz": 7.57, "highest_NQR_line_MHz": 2.02}, "O7": {"Vzz_1e21_V_per_m2": -12.4, "asymmetry": 0.9, "isotope": "17O", "quadrupole_coupling_size_MHz": 7.66, "highest_NQR_line_MHz": 2.06}, "N1": {"Vzz_1e21_V_per_m2": -5.59, "asymmetry": 0.17, "isotope": "14N", "quadrupole_coupling_size_MHz": 2.76, "highest_NQR_line_MHz": 2.19}, "N2": {"Vzz_1e21_V_per_m2": -3.96, "asymmetry": 0.89, "isotope": "14N", "quadrupole_coupling_size_MHz": 1.96, "highest_NQR_line_MHz": 1.9}, "N3": {"Vzz_1e21_V_per_m2": -5.98, "asymmetry": 0.6, "isotope": "14N", "quadrupole_coupling_size_MHz": 2.96, "highest_NQR_line_MHz": 2.66}, "N4": {"Vzz_1e21_V_per_m2": -7.74, "asymmetry": 0.15, "isotope": "14N", "quadrupole_coupling_size_MHz": 3.83, "highest_NQR_line_MHz": 3.01}, "H1": {"Vzz_1e21_V_per_m2": 2.64, "asymmetry": 0.04, "isotope": "2H", "quadrupole_coupling_size_MHz": 0.183, "highest_NQR_line_MHz": 0.139}, "H2": {"Vzz_1e21_V_per_m2": 3.74, "asymmetry": 0.12, "isotope": "2H", "quadrupole_coupling_size_MHz": 0.258, "highest_NQR_line_MHz": 0.201}, "H3": {"Vzz_1e21_V_per_m2": 3.18, "asymmetry": 0.14, "isotope": "2H", "quadrupole_coupling_size_MHz": 0.22, "highest_NQR_line_MHz": 0.173}, "H4": {"Vzz_1e21_V_per_m2": 2.8, "asymmetry": 0.04, "isotope": "2H", "quadrupole_coupling_size_MHz": 0.194, "highest_NQR_line_MHz": 0.147}, "H5": {"Vzz_1e21_V_per_m2": 2.91, "asymmetry": 0.06, "isotope": "2H", "quadrupole_coupling_size_MHz": 0.201, "highest_NQR_line_MHz": 0.154}, "H6": {"Vzz_1e21_V_per_m2": 3.1, "asymmetry": 0.17, "isotope": "2H", "quadrupole_coupling_size_MHz": 0.214, "highest_NQR_line_MHz": 0.17}, "H7": {"Vzz_1e21_V_per_m2": 3.58, "asymmetry": 0.11, "isotope": "2H", "quadrupole_coupling_size_MHz": 0.248, "highest_NQR_line_MHz": 0.193}, "H8": {"Vzz_1e21_V_per_m2": 3.23, "asymmetry": 0.12, "isotope": "2H", "quadrupole_coupling_size_MHz": 0.223, "highest_NQR_line_MHz": 0.174}, "H9": {"Vzz_1e21_V_per_m2": 3.6, "asymmetry": 0.1, "isotope": "2H", "quadrupole_coupling_size_MHz": 0.249, "highest_NQR_line_MHz": 0.193}, "H10": {"Vzz_1e21_V_per_m2": 2.86, "asymmetry": 0.18, "isotope": "2H", "quadrupole_coupling_size_MHz": 0.198, "highest_NQR_line_MHz": 0.157}, "H11": {"Vzz_1e21_V_per_m2": 2.78, "asymmetry": 0.04, "isotope": "2H", "quadrupole_coupling_size_MHz": 0.192, "highest_NQR_line_MHz": 0.146}, "H12": {"Vzz_1e21_V_per_m2": 2.67, "asymmetry": 0.04, "isotope": "2H", "quadrupole_coupling_size_MHz": 0.185, "highest_NQR_line_MHz": 0.14}, "H13": {"Vzz_1e21_V_per_m2": 2.65, "asymmetry": 0.05, "isotope": "2H", "quadrupole_coupling_size_MHz": 0.183, "highest_NQR_line_MHz": 0.14}, "H14": {"Vzz_1e21_V_per_m2": 3.19, "asymmetry": 0.11, "isotope": "2H", "quadrupole_coupling_size_MHz": 0.22, "highest_NQR_line_MHz": 0.171}}}, "structure": {"cell": {"a": 7.403, "b": 9.576, "c": 11.001, "alpha": 108.44, "beta": 96.93, "gamma": 113.45}, "sites": [["Cu", "2i", 0.0293, 0.2565, 0.0406], ["C", "2i", 0.0578, 0.2817, 0.3034], ["C", "2i", 0.093, 0.6577, 0.7281], ["C", "2i", 0.1492, 0.1769, 0.8059], ["C", "2i", 0.2081, 0.6099, 0.6494], ["C", "2i", 0.2286, 0.6203, 0.0392], ["C", "2i", 0.2371, 0.6086, 0.9007], ["C", "2i", 0.2423, 0.1222, 0.7137], ["C", "2i", 0.2832, 0.0877, 0.9485], ["C", "2i", 0.3415, 0.5599, 0.7011], ["C", "2i", 0.3561, 0.5574, 0.8278], ["C", "2i", 0.3663, 0.057, 0.7503], ["O", "2i", 0.0989, 0.2718, 0.4117], ["O", "2i", 0.1279, 0.8155, 0.4176], ["O", "2i", 0.1246, 0.6915, 0.089], ["O", "2i", 0.1347, 0.2387, 0.2079], ["O", "2i", 0.3155, 0.5609, 0.0958], ["O", "2i", 0.3317, 0.6336, 0.3668], ["O", "2i", 0.3523, 0.1207, 0.4193], ["N", "2i", 0.1127, 0.6572, 0.8496], ["N", "2i", 0.1699, 0.1635, 0.9242], ["N", "2i", 0.2877, 0.0505, 0.0565], ["N", "2i", 0.3867, 0.0397, 0.8658], ["H", "2i", 0.0532, 0.2319, 0.785], ["H", "2i", 0.056, 0.7845, 0.4807], ["H", "2i", 0.194, 0.7434, 0.3931], ["H", "2i", 0.196, 0.6124, 0.5512], ["H", "2i", 0.2209, 0.133, 0.6188], ["H", "2i", 0.244, 0.1098, 0.1326], ["H", "2i", 0.258, 0.1661, 0.4061], ["H", "2i", 0.2686, 0.0115, 0.4201], ["H", "2i", 0.345, 0.6206, 0.2771], ["H", "2i", 0.4004, 0.0196, 0.082], ["H", "2i", 0.435, 0.5229, 0.6427], ["H", "2i", 0.4587, 0.5191, 0.8704], ["H", "2i", 0.4519, 0.0159, 0.6863], ["H", "2i", 0.4601, 0.7253, 0.4334]], "relaxed_in": "r²SCAN+rVV10", "starting_structure": "a measured one from the Crystallography Open Database"}, "ground_state": {"method": "r²SCAN+rVV10", "program": "dft", "energy_above_hull_meV_per_atom": 161, "magnetic_order": "antiferromagnetic", "kind_of_order_is_decided_in_this_method": false}, "notes_on_the_results": {"notes": ["By Löwdin's projections, Cu's d orbitals hold 9.32 electrons, and dxy + dx²−y² − (dxz + dyz)/2 − dz² is −0.55, with z along the axis of Vzz. These counts move charge from anions to cations, so they compare only between sites with like neighbours, and to about 0.03 electron. A positive imbalance makes Vzz more positive, but uneven p orbitals, which aren't counted, often outweigh it.", "Where the asymmetry is near 1, Vzz's sign and axis say little.", "The remaining notes are on the crystal's structure and ground state.", "Its volume ends 8% smaller than in the measured structure from which it began. The calculation leaves out thermal and zero-point expansion.", "The magnetic order is undecided, since the lowest states are too close to rank with confidence."]}, "run_times": {"this_property": ["r²SCAN+rVV10 single point with electric field gradients (74 atoms, 60 k-points, spin-polarised): 4.7 min on 16 vCPUs (Intel Xeon).", "r²SCAN+rVV10 single point (74 atoms, 60 k-points, spin-polarised): 4.0 min on 16 vCPUs (AMD EPYC).", "Together these used 2.3 vCPU-hours."]}}